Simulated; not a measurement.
{"formula": "YZnGa2Al", "space_group": "I-4m2", "property": "plasma frequency and Fermi velocity", "method": {"name": "r²SCAN", "program": "The DFT code and BoltzTraP2 26.3.1", "known_error": "In our tests on 28 metals, its plasma frequencies missed the measured ones by 13% in the median and were mostly too high, most of all in the magnets Fe and FeSn, at 1.7 and 2.6 times the measured."}, "notes": ["BoltzTraP2 interpolated the bands from 3919 irreducible k-points. The sums over the Fermi surface are at 300 K, without spin–orbit coupling. The plasma frequency is Drude's, unscreened. All electrons are taken to have one mean free path λ, which isn't calculated. Correlations that make electrons heavier are left out."], "structure": {"cell": {"a": 4.107, "c": 10.885}, "sites": [["Y", "2a", 0, 0, 0], ["Zn", "2c", 0, 0.5, 0.25], ["Ga", "4e", 0, 0, 0.3891], ["Al", "2d", 0, 0.5, 0.75]], "relaxed_in": "r²SCAN", "starting_structure": "a calculated one from the Alexandria database"}, "values": {"plasma_frequency_eV": 4.36, "rms_fermi_velocity_1e5_m_per_s": 5.43, "resistivity_times_mean_free_path_1e-16_ohm_m2": 16.1, "lowest_plasma_frequency_eV": 4.15, "highest_plasma_frequency_eV": 4.74, "resistivity_times_mean_free_path_along_best_axis_1e-16_ohm_m2": 12.3, "resistivity_times_mean_free_path_along_worst_axis_1e-16_ohm_m2": 19.0}, "ground_state": {"method": "r²SCAN", "program": "dft", "energy_above_hull_meV_per_atom": 16, "magnetic_order": "none"}, "notes_on_the_results": {"notes": ["The plasma frequency is 4.15 eV in the ab plane and 4.74 along c, with a root mean square of 4.36. On their own k-mesh, these sums have 0.45 states per eV and atom at the Fermi level.", "The resistivity times λ is 19.0 × 10⁻¹⁶ Ω m² in the ab plane and 12.3 along c, with a harmonic mean of 16.1."]}, "run_times": {"this_property": ["r²SCAN single point with band energies, 6 runs (5 atoms, 512 k-points): from 11 s (bands at 89 k-points) to 24 s (bands at 320 k-points) on 4 vCPUs (AMD EPYC), summing to 1.9 min.", "r²SCAN single point with band energies, 3 runs (5 atoms, 512 k-points): from 8 s (bands at 525 k-points) to 32 s (bands at 3,919 k-points) on 16 vCPUs (AMD EPYC), summing to 57 s.", "BoltzTraP2, band interpolation and Boltzmann transport, 4 runs (5 atoms): from 7 s (3 bands, 89 irreducible k-points) to 17 s (4 bands, 1,391 irreducible k-points) on 4 vCPUs (AMD EPYC), summing to 39 s.", "BoltzTraP2, band interpolation and Boltzmann transport (5 atoms, 4 bands, 3,919 irreducible k-points): 66 s on 32 vCPUs (Intel Xeon).", "Together these used 60 vCPU-minutes."]}}